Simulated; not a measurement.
{"formula": "CsScMo2O8", "space_group": "P-3m1", "property": "band gap under pressure", "method": {"name": "r²SCAN, from cells of slightly less and more volume with the shape and atoms relaxed, at 0 K", "program": "dft", "known_error": "In our tests of r²SCAN on nine mostly stiff crystals without moments, the gap's dE/d ln V was on average 1.0 eV from the measured one and its dE/dP 7 meV per GPa, though a soft crystal's error per GPa can be many times that."}, "notes": ["The remaining notes are on the crystal's structure and ground state.", "In a wide-gap oxide of Ti, V, Nb, Ta, Mo or W, the gap in r²SCAN is typically 0 to 15% below the measured edge of absorption, by our tests."], "caution": "Some of these results are doubtful; see the notes after them.", "structure": {"cell": {"a": 5.837, "c": 8.083}, "sites": [["Cs", "1a", 0, 0, 0], ["Sc", "1b", 0, 0, 0.5], ["Mo", "2d", "1/3", "2/3", 0.2777], ["O", "2d", "1/3", "2/3", 0.0646], ["O", "6i", 0.1662, 0.8338, 0.3464]], "relaxed_in": "r²SCAN", "starting_structure": "a calculated one from the Materials Cloud three-dimensional crystals database, as copied in the data set Massive Atomic Diversity"}, "values": {"gap_slope_with_pressure_meV_per_GPa": 13.6, "gap_slope_with_log_volume_eV": -0.32, "least_direct_gap_slope_with_log_volume_eV": -0.32, "hydrostatic_bulk_modulus_GPa": 23.2}, "ground_state": {"method": "r²SCAN", "program": "dft", "energy_above_hull_meV_per_atom": 0, "band_gap_eV": 4.13, "magnetic_order": "none"}, "notes_on_the_results": {"notes": ["With 2% less and more volume (steps of 0.02 in ln V), and the shape and atoms relaxed, the pressure changes by +0.50 and −0.43 GPa, which is a bulk modulus of 23.2 GPa. Each 1% of volume changes a by 0.10% and c by 0.79%.", "The r²SCAN gap changes by +6 meV when squeezed and by −6 meV when stretched, so dE/d ln V is −0.32 eV and dE/dP is 13.6 meV per GPa.", "The gap stays direct, so the least direct gap has nearly the same slope.", "A slope of under 1 eV in the volume is within the method's error, so even its sign is unsure."]}, "run_times": {"this_property": ["r²SCAN relaxation in a fixed cell, 5 runs (12 atoms, 240 k-points): from 9 s (2 steps) to 15 s (5 steps) on 16 vCPUs (AMD EPYC), summing to 57 s.", "r²SCAN single point with band energies, 3 runs (12 atoms, 48 k-points, bands at 35 k-points): 8 s each on 4 vCPUs (AMD EPYC), summing to 24 s.", "Together these used 17 vCPU-minutes."]}}